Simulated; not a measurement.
{"formula": "CrGeS3", "space_group": "R-3", "property": "effective masses", "method": {"name": "r²SCAN+rVV10 without spin–orbit coupling or phonons, as the bare bands' conductivity masses, averaged over each edge's carriers at 300 K", "program": "The DFT code and BoltzTraP2 26.3.1", "known_error": "We have no test on magnets or on bands as narrow as its holes', whose masses depend strongly on the functional, and whose real carriers often hop as small polarons."}, "notes": ["A carrier's mass is the harmonic mean over directions.", "The distance to the next band is the least at one k-point, among the states within 0.1 eV of the edge.", "The moments are held in their order, which a real crystal may have lost at 300 K. Another order, even of nearly the same energy, can halve or double a heavy mass.", "Coordinates of k are in the reciprocal axes of the conventional cell.", "The remaining notes are on the crystal's structure and ground state.", "Without a U, the gap in r²SCAN+rVV10 of a compound with moments on an open d shell can be several times too narrow.", "r²SCAN+rVV10 can choose the wrong magnetic order, or give one to a crystal that really has none."], "structure": {"cell": {"a": 5.987, "c": 18.722}, "sites": [["Cr", "6c", 0, 0, 0.1661], ["Ge", "6c", 0, 0, 0.4384], ["S", "18f", 0.0021, 0.3677, 0.4175]], "relaxed_in": "r²SCAN+rVV10", "starting_structure": "a calculated one from the Alexandria database"}, "values": {"electron_mass_mₑ": 1.8, "electron_masses_by_direction_mₑ": {"in the ab plane": 1.3, "along c": 5.8}, "electron_density_of_states_mass_mₑ": 8.1, "effective_density_of_conduction_states_at_300_K_per_cm3": 5.8e+20, "conduction_bottom_at": "near k = (0.2, 0.2, 1.3)", "distance_to_the_next_conduction_band_of_its_spin_eV": 0.08, "hole_mass_mₑ": 7.5, "hole_masses_by_direction_mₑ": {"in the ab plane": 8.3, "along c": 6.3}, "hole_density_of_states_mass_mₑ": 19, "effective_density_of_valence_states_at_300_K_per_cm3": 2.1e+21, "valence_top_at": "near k = (0.2, 0.2, 1.3)", "distance_to_the_next_valence_band_of_its_spin_eV": 0.16}, "ground_state": {"method": "r²SCAN+rVV10", "program": "dft", "energy_above_hull_meV_per_atom": 30, "magnetic_order": "antiferromagnetic"}, "run_times": {"this_property": ["r²SCAN+rVV10 single point with band energies, 7 runs (10 atoms, 200 k-points, spin-polarised): from 11 s (bands at 2 k-points) to 51 s (bands at 320 k-points) on 16 vCPUs (AMD EPYC), summing to 3.0 min.", "BoltzTraP2, band interpolation and Boltzmann transport (10 atoms, 10 bands, 617 irreducible k-points): 64 s on 4 vCPUs (AMD EPYC).", "Together these used 52 vCPU-minutes."]}}